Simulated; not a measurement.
{"formula": "CrPt5", "space_group": "P-62m", "property": "orbital make-up of the electronic states", "method": {"name": "r²SCAN, with Löwdin's projections of the states", "program": "our DFT code", "known_error": "In our tests on 61 crystals, our DFT code and VASP agreed within 0.05 eV on a centre and 1 point on a share nine times in ten, but another choice of orbitals often changes a share by 10 to 60% of itself, and typically moves a centre by 0.1 eV, or by 0.3 for an early metal's d and 0.7 for a metal's p."}, "notes": ["Our DFT code projects the states on free atoms' orbitals, made orthogonal by Löwdin's method, and our own script averages over energy, so counts and shares are approximate.", "A shell's centre is the mean energy of the middle 80% of its filled states, over all its element's atoms, and its marks are the means around their 10% and 90% points. Its count includes its share of the bonds, so a formally empty shell has one too.", "Energies are from the Fermi level, and states are counted down to −12 eV, or −17 for Cr 3d. A shell may have gaps between its marks, so its centre is a mean and needn't be a level. Weight in a distant band can pull a mark far out, and the centre too.", "Densities of states are of both spins, and are converged to about 5%, except beside narrow peaks and in dips. Those at the Fermi level are averaged over about 0.1 eV, so beside a steep edge they take in its tail.", "The rest of the states lies in shells that aren't named, such as most elements' outer s, or in no orbital, as between the atoms. Most metals' empty p shells aren't projected on, so their neighbours' counts and shares take in part of that weight.", "These states are calculated without spin–orbit coupling, which would split Pt 5d.", "The remaining notes are on the crystal's structure and ground state.", "r²SCAN puts the magnetic metals Cr, Fe and Co too low in energy beside many of their compounds, so one that has been made can seem unstable, most of all where that element is among its competing phases.", "r²SCAN can give a metal moments that are too large, or that the real one lacks, and can choose the wrong order."], "structure": {"cell": {"a": 4.755, "c": 4.631}, "sites": [["Cr", "1a", 0, 0, 0], ["Pt", "2c", "1/3", "2/3", 0], ["Pt", "3g", 0.3345, 0, 0.5]], "relaxed_in": "r²SCAN", "starting_structure": "a calculated one from the Alexandria database"}, "values": {"filled_shells": {"Cr 3d": {"electrons_per_atom": 4.8, "centre_eV": -2.06, "lower_mark_eV": -5.1, "upper_mark_eV": -0.3}, "Pt 5d": {"electrons_per_atom": 9.0, "centre_eV": -3.45, "lower_mark_eV": -6.0, "upper_mark_eV": -0.7}}, "states_at_the_fermi_level_per_eV_per_atom": 1.19, "mean_states_per_eV_per_atom_in_ranges_from_the_fermi_level": {"−1.5 to 0 eV": 1.28, "−0.3 to 0 eV": 1.4, "0 to 0.3 eV": 1.17, "0 to 1.5 eV": 0.6}, "shares_at_the_fermi_level_percent": {"Pt 5d": 76, "Cr 3d": 17, "the rest": 7}, "states_at_the_fermi_level_per_eV_per_atom_of_its_element": {"Cr 3d": 1.2, "Pt 5d": 1.09}}, "ground_state": {"method": "r²SCAN", "program": "our DFT code", "energy_above_hull_meV_per_atom": 91, "magnetic_order": "antiferromagnetic"}, "notes_on_the_results": {"notes": ["Within 1.5 eV of the Fermi level the density of states, per eV and atom and averaged over about 0.1 eV, is highest (1.53) at −0.65 eV. Within 1.5 eV of the Fermi level it is lowest (0.34) at +0.80 eV.", "The remaining notes are on the crystal's structure and ground state.", "The crystal lies 91 meV per atom above another structure of this formula, one from Alexandria in space group Cmmm."]}, "run_times": {"this_property": ["Our DFT code, r²SCAN single point with density of states (12 atoms, 324 k-points, 1,792-point k-mesh for the density of states, spin-polarised): 51 s on 16 vCPUs (Intel Xeon)."]}}